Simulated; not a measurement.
{"formula": "CaNb2O6", "space_group": "Pbcn", "property": "Raman spectrum", "method": {"name": "harmonic modes at Γ, from force constants, Born charges and Raman tensors by perturbation theory in r²SCAN, with Placzek's formula for a powder's areas at 532 nm and 300 K, off resonance", "program": "The DFT code, with our own scripts for the modes, their symmetries and their areas", "known_error": "In our tests on 40 insulators, half of 110 measured Raman lines were met within 1.4%, and nine in ten within 7%; the line of largest area was the one that is measured strongest in 8 of 10 crystals (whose spectra we took from memory), and no efficiency was set against a measured one."}, "notes": ["Strongest means of largest area. Widths aren't calculated, and a narrow line may stand taller.", "Only a few kinds of bond are examined in naming a mode's motion, so it may also stretch others.", "The remaining notes are on the crystal's structure and ground state.", "In a wide-gap oxide of Ti, V, Nb, Ta, Mo or W, the gap in r²SCAN is typically 0 to 15% below the measured edge of absorption, by our tests."], "caution": "Some of these results are doubtful; see the notes after them.", "structure": {"cell": {"a": 15.001, "b": 5.783, "c": 5.218}, "sites": [["Ca", "4c", 0, 0.2224, 0.25], ["Nb", "8d", 0.1651, 0.3137, 0.7008], ["O", "8d", 0.0883, 0.0985, 0.5953], ["O", "8d", 0.0997, 0.4305, 0.9913], ["O", "8d", 0.243, 0.3599, 0.3766]], "relaxed_in": "r²SCAN", "starting_structure": "a measured one from the Crystallography Open Database"}, "values": {"lines_allowed_by_symmetry": 54, "strongest_line_cm-1": 904, "strongest_line_percent_of_area": 25, "strongest_line_efficiency_1e-9_per_cm_per_sr": 370, "total_efficiency_1e-9_per_cm_per_sr": 1500, "lines": [{"frequency_cm-1": 59, "symmetry": "B3g", "area_percent_of_strongest": 2, "kinetic_energy_and_motion": "Nb 65%, O 33%"}, {"frequency_cm-1": 61, "symmetry": "Ag", "area_percent_of_strongest": 2, "kinetic_energy_and_motion": "Nb 64%, O 32%"}, {"frequency_cm-1": 101, "symmetry": "B2g", "area_percent_of_strongest": 2, "kinetic_energy_and_motion": "Nb 47%, O 43%"}, {"frequency_cm-1": 117, "symmetry": "B1g", "area_percent_of_strongest": "<1", "kinetic_energy_and_motion": "Nb 64%, O 35%"}, {"frequency_cm-1": 126, "symmetry": "B2g", "area_percent_of_strongest": 1, "kinetic_energy_and_motion": "Nb 63%, O 25%"}, {"frequency_cm-1": 129, "symmetry": "Ag", "area_percent_of_strongest": 6, "kinetic_energy_and_motion": "Nb 44%, O 34%, Ca 22%"}, {"frequency_cm-1": 133, "symmetry": "B3g", "area_percent_of_strongest": 6, "kinetic_energy_and_motion": "Nb 54%, O 32%"}, {"frequency_cm-1": 158, "symmetry": "B1g", "area_percent_of_strongest": 1, "kinetic_energy_and_motion": "Ca 39%, O 32%, Nb 30%"}, {"frequency_cm-1": 163, "symmetry": "B3g", "area_percent_of_strongest": "<1", "kinetic_energy_and_motion": "O 47%, Nb 38%, Ca 16%"}, {"frequency_cm-1": 181, "symmetry": "B1g", "area_percent_of_strongest": "<1", "kinetic_energy_and_motion": "Nb 47%, Ca 35%, O 18%"}, {"frequency_cm-1": 195, "symmetry": "B3g", "area_percent_of_strongest": "<1", "kinetic_energy_and_motion": "O 39%, Ca 34%, Nb 28%"}, {"frequency_cm-1": 195, "symmetry": "Ag", "area_percent_of_strongest": 8, "kinetic_energy_and_motion": "O 80%, Nb 20%"}, {"frequency_cm-1": 196, "symmetry": "B2g", "area_percent_of_strongest": 7, "kinetic_energy_and_motion": "Nb 41%, O 37%, Ca 22%"}, {"frequency_cm-1": 204, "symmetry": "B3g", "area_percent_of_strongest": 6, "kinetic_energy_and_motion": "Ca 75%"}, {"frequency_cm-1": 204, "symmetry": "B1g", "area_percent_of_strongest": "<1", "kinetic_energy_and_motion": "Ca 50%, Nb 28%, O 22%"}, {"frequency_cm-1": 218, "symmetry": "B2g", "area_percent_of_strongest": 1, "kinetic_energy_and_motion": "O 49%, Nb 42%"}, {"frequency_cm-1": 221, "symmetry": "Ag", "area_percent_of_strongest": 13, "kinetic_energy_and_motion": "Nb 39%, Ca 36%, O 25%"}, {"frequency_cm-1": 232, "symmetry": "Ag", "area_percent_of_strongest": 19, "kinetic_energy_and_motion": "O 74%, Nb 25%"}, {"frequency_cm-1": 239, "symmetry": "Ag", "area_percent_of_strongest": 9, "kinetic_energy_and_motion": "O 66%, Ca 22%"}, {"frequency_cm-1": 243, "symmetry": "B2g", "area_percent_of_strongest": 2, "kinetic_energy_and_motion": "O 54%, Nb 34%"}, {"frequency_cm-1": 247, "symmetry": "B1g", "area_percent_of_strongest": "<1", "kinetic_energy_and_motion": "O 75%, Ca 18%"}, {"frequency_cm-1": 256, "symmetry": "B1g", "area_percent_of_strongest": 4, "kinetic_energy_and_motion": "Nb 58%, Ca 26%, O 16%"}, {"frequency_cm-1": 261, "symmetry": "B2g", "area_percent_of_strongest": 2, "kinetic_energy_and_motion": "O 60%, Ca 32%"}, {"frequency_cm-1": 265, "symmetry": "B3g", "area_percent_of_strongest": "<1", "kinetic_energy_and_motion": "O 94%"}, {"frequency_cm-1": 282, "symmetry": "Ag", "area_percent_of_strongest": 16, "kinetic_energy_and_motion": "O 73%"}, {"frequency_cm-1": 287, "symmetry": "B1g", "area_percent_of_strongest": 4, "kinetic_energy_and_motion": "O 82%"}, {"frequency_cm-1": 289, "symmetry": "B3g", "area_percent_of_strongest": "<1", "kinetic_energy_and_motion": "Ca 46%, O 38%, Nb 16%"}, {"frequency_cm-1": 291, "symmetry": "Ag", "area_percent_of_strongest": 8, "kinetic_energy_and_motion": "O 71%, Nb 29%"}, {"frequency_cm-1": 312, "symmetry": "B2g", "area_percent_of_strongest": 2, "kinetic_energy_and_motion": "O 88%"}, {"frequency_cm-1": 336, "symmetry": "B3g", "area_percent_of_strongest": "<1", "kinetic_energy_and_motion": "O 77%, Nb 20%"}, {"frequency_cm-1": 344, "symmetry": "B1g", "area_percent_of_strongest": "<1", "kinetic_energy_and_motion": "O 65%, Ca 20%"}, {"frequency_cm-1": 354, "symmetry": "B2g", "area_percent_of_strongest": "<1", "kinetic_energy_and_motion": "O 96%"}, {"frequency_cm-1": 365, "symmetry": "B3g", "area_percent_of_strongest": 4, "kinetic_energy_and_motion": "O 90%"}, {"frequency_cm-1": 373, "symmetry": "B1g", "area_percent_of_strongest": 7, "kinetic_energy_and_motion": "O 88%"}, {"frequency_cm-1": 386, "symmetry": "Ag", "area_percent_of_strongest": 32, "kinetic_energy_and_motion": "O 80%, Nb 18%"}, {"frequency_cm-1": 422, "symmetry": "B1g", "area_percent_of_strongest": 1, "kinetic_energy_and_motion": "O 100%"}, {"frequency_cm-1": 429, "symmetry": "B3g", "area_percent_of_strongest": "<1", "kinetic_energy_and_motion": "O 83%, Nb 17%"}, {"frequency_cm-1": 447, "symmetry": "B2g", "area_percent_of_strongest": "<1", "kinetic_energy_and_motion": "O 86%; stretches Nb–O"}, {"frequency_cm-1": 448, "symmetry": "B3g", "area_percent_of_strongest": 4, "kinetic_energy_and_motion": "O 79%, Nb 21%; stretches Nb–O"}, {"frequency_cm-1": 481, "symmetry": "Ag", "area_percent_of_strongest": 10, "kinetic_energy_and_motion": "O 98%; stretches Nb–O"}, {"frequency_cm-1": 489, "symmetry": "B1g", "area_percent_of_strongest": 2, "kinetic_energy_and_motion": "O 92%; stretches Nb–O"}, {"frequency_cm-1": 490, "symmetry": "B2g", "area_percent_of_strongest": 18, "kinetic_energy_and_motion": "O 99%; stretches Nb–O"}, {"frequency_cm-1": 532, "symmetry": "Ag", "area_percent_of_strongest": 75, "kinetic_energy_and_motion": "O 95%; stretches Nb–O"}, {"frequency_cm-1": 594, "symmetry": "B1g", "area_percent_of_strongest": 1, "kinetic_energy_and_motion": "O 93%; stretches Nb–O"}, {"frequency_cm-1": 619, "symmetry": "B3g", "area_percent_of_strongest": 8, "kinetic_energy_and_motion": "O 98%; stretches Nb–O"}, {"frequency_cm-1": 633, "symmetry": "B2g", "area_percent_of_strongest": 1, "kinetic_energy_and_motion": "O 87%; stretches Nb–O"}, {"frequency_cm-1": 662, "symmetry": "Ag", "area_percent_of_strongest": 2, "kinetic_energy_and_motion": "O 86%; stretches Nb–O"}, {"frequency_cm-1": 705, "symmetry": "B1g", "area_percent_of_strongest": "<1", "kinetic_energy_and_motion": "O 90%; stretches Nb–O"}, {"frequency_cm-1": 739, "symmetry": "B3g", "area_percent_of_strongest": "<1", "kinetic_energy_and_motion": "O 87%; stretches Nb–O"}, {"frequency_cm-1": 843, "symmetry": "B1g", "area_percent_of_strongest": 4, "kinetic_energy_and_motion": "O 93%; stretches Nb–O"}, {"frequency_cm-1": 844, "symmetry": "B2g", "area_percent_of_strongest": 2, "kinetic_energy_and_motion": "O 91%; stretches Nb–O"}, {"frequency_cm-1": 853, "symmetry": "B3g", "area_percent_of_strongest": "<1", "kinetic_energy_and_motion": "O 95%; stretches Nb–O"}, {"frequency_cm-1": 904, "symmetry": "Ag", "area_percent_of_strongest": 100, "kinetic_energy_and_motion": "O 86%; stretches Nb–O"}, {"frequency_cm-1": 907, "symmetry": "B2g", "area_percent_of_strongest": 2, "kinetic_energy_and_motion": "O 85%, Nb 15%; stretches Nb–O"}], "optical_modes_by_where_symmetry_allows_them": {"Raman": "13Ag + 14B1g + 13B2g + 14B3g", "infrared": "13B1u + 12B2u + 13B3u", "neither Raman nor infrared": "13Au"}, "mean_electronic_permittivity": 4.37}, "measured": ["The measured highest Raman-active phonon that isn't an LO mode is 904 cm⁻¹, at room temperature, by Raman scattering, on a nanopowder (Mathai et al., Advances in Condensed Matter Physics, 2014).", "A measured frequency includes anharmonicity, which a harmonic one leaves out, and a mode that the measurement doesn't see can lie higher."], "ground_state": {"method": "r²SCAN", "program": "dft", "energy_above_hull_meV_per_atom": 0, "magnetic_order": "none"}, "notes_on_the_results": {"notes": ["The line at 532 cm⁻¹ is 75% as strong as the strongest, so the calculation's error could make them change places.", "In the vibration at 904 cm⁻¹, with the largest move of an atom taken as 0.1 Å, the first-order changes of length include −0.01 to +0.12 Å for Nb–O (1.78 to 2.08 Å long, and changing most at 1.78) and −0.08 to 0.00 Å for Ca–O (2.35 to 2.80 Å long, and changing most at 2.42).", "A separate calculation of its harmonic spectrum, by frozen waves, found no imaginary mode at its own wavevectors."]}, "run_times": {"this_property": ["r²SCAN DFPT Γ-point phonons, permittivity and Born charges with their ground state (36 atoms, 24 k-points, further k-points of its own for the field's response): 6 s on one H100 GPU.", "r²SCAN DFPT Raman tensors and χ⁽²⁾ with their ground state (36 atoms, 9 k-points, 32-point k-mesh for the density and further k-points of its own for the field's response): 1.8 min on 16 vCPUs (AMD EPYC).", "Together these used 29 vCPU-minutes and 6 s of an H100."]}}